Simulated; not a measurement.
{"formula": "BaNb3O7N", "space_group": "Cm", "property": "band gap under pressure", "method": {"name": "r²SCAN, from cells of slightly less and more volume with the shape and atoms relaxed, at 0 K", "program": "dft", "known_error": "In our tests of r²SCAN on nine mostly stiff crystals without moments, the gap's dE/d ln V was on average 1.0 eV from the measured one and its dE/dP 7 meV per GPa, though a soft crystal's error per GPa can be many times that."}, "notes": ["The remaining notes are on the crystal's structure and ground state.", "The gap in r²SCAN is typically 20 to 30% too narrow, by our tests."], "caution": "Some of these results are doubtful; see the notes after them.", "values": {"gap_slope_with_pressure_meV_per_GPa": 8.4, "gap_slope_with_log_volume_eV": -0.97, "least_direct_gap_slope_with_log_volume_eV": -0.97, "hydrostatic_bulk_modulus_GPa": 116}, "structure": {"cell": {"a": 20.874, "b": 3.834, "c": 8.97, "beta": 91.07}, "sites": [["Ba", "2a", 0, 0, 0], ["Ba", "2a", 0.036, 0, 0.5052], ["Nb", "2a", 0.2568, 0, 0.9912], ["Nb", "2a", 0.384, 0, 0.3087], ["Nb", "2a", 0.3892, 0, 0.6798], ["Nb", "2a", 0.6476, 0, 0.193], ["Nb", "2a", 0.6493, 0, 0.8138], ["Nb", "2a", 0.7759, 0, 0.5043], ["O", "2a", 0.1662, 0, 0.1679], ["O", "2a", 0.303, 0, 0.503], ["O", "2a", 0.3083, 0, 0.1646], ["O", "2a", 0.3148, 0, 0.8473], ["O", "2a", 0.4479, 0, 0.1756], ["O", "2a", 0.453, 0, 0.8198], ["O", "2a", 0.5815, 0, 0.6849], ["O", "2a", 0.5819, 0, 0.3195], ["O", "2a", 0.5958, 0, 0.0066], ["O", "2a", 0.7195, 0, 0.6536], ["O", "2a", 0.7199, 0, 0.3461], ["O", "2a", 0.7289, 0, 0.0124], ["O", "2a", 0.8607, 0, 0.343], ["O", "2a", 0.8608, 0, 0.6594], ["N", "2a", 0.1726, 0, 0.8495], ["N", "2a", 0.4362, 0, 0.4995]], "relaxed_in": "r²SCAN", "starting_structure": "a calculated one from the Materials Project"}, "ground_state": {"method": "r²SCAN", "program": "dft", "energy_above_hull_meV_per_atom": 90, "band_gap_eV": 1.83, "magnetic_order": "none"}, "notes_on_the_results": {"notes": ["With 2% less and more volume (steps of 0.02 in ln V), and the shape and atoms relaxed, the pressure changes by +2.42 and −2.21 GPa, which is a bulk modulus of 116 GPa. Each 1% of volume changes a by 0.49%, b by 0.11% and c by 0.40%, and the angles too.", "The r²SCAN gap changes by +21 meV when squeezed and by −17 meV when stretched, so dE/d ln V is −0.97 eV and dE/dP is 8.4 meV per GPa.", "The gap stays direct, so the least direct gap has nearly the same slope.", "A slope of under 1 eV in the volume is within the method's error, so even its sign is unsure.", "The remaining notes are on the crystal's structure and ground state.", "Another structure of this formula, one from the Materials Project in space group Cm too but with its atoms arranged differently, lies 5 meV per atom below the crystal."]}, "run_times": {"this_property": ["r²SCAN relaxation in a fixed cell, 7 runs (24 atoms, 120 k-points): from 31 s (4 steps) to 2.4 min (9 steps) on 16 vCPUs, summing to 9.3 min.", "r²SCAN single point with band energies, 3 runs (24 atoms, 36 k-points, bands at 33 k-points): 14 to 24 s each on 16 vCPUs (Intel Xeon), summing to 55 s.", "Together these used 2.7 vCPU-hours."]}}